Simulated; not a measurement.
{"material": "amorphous SiO₂/largely crystalline HfO₂ with an oxide layer of 75% Ca and 25% Li", "family": "dipole layers between amorphous silica and largely crystalline hafnia", "design": {"dopant": "Ca", "codopant": "Li", "share": 25}, "added_cations_1e14_per_cm2": {"Ca": 5.44, "Li": 1.81}, "method": "Learned potentials made this structure. NEP89 quenched the two films, and PET-MAD relaxed them, and then, with every mass set to 25 u, melted the middle of the stack at 5000 K, held it at 3200 K for 4.5 ps, cooled it to 1400 K in 9 ps and then to 100 K, and relaxed it. r²SCAN at 500 eV (PAW, Γ point, dipole correction) then relaxed it for up to 12 steps, towards 0.12 eV/Å. Atoms tagged 0 stayed where the potentials put them, and those tagged 2 moved as one body. The undoped stacks' and crystalline oxides' values were calculated beforehand in the DFT code, with the same PAW files. A threshold shift is the vacuum step of a blank, which is the same stack with a layer of HfO₂, less this stack's.", "check_against_measurements": "This method missed its check: for six elements, differences between mean shifts were 0.32 V off, where 0.25 was allowed and predicting no change gives 0.44. That supports a large change's direction, and not its size. The other quantities are unchecked. No measured shift was compared for Ca. No measured shift was compared for Li.", "limits": "There is no silicon channel, gate metal or fixed charge, and the layer was put at the interface by hand. The potentials have no explicit long-range electrostatics. PET-MAD's energies favour large dipoles more than r²SCAN's do, so it probably exaggerates differences between layers. The slab's free faces can set its gap. The melt's height is fixed by an assumed volume for each oxide, which the added thickness mostly repeats.", "note": "This is one small glass. Its step scatters from glass to glass by 0.6 to 1.2 V, depending on the layer, so only the mean of many is a prediction. A state's shares are as the DFT code divides it among the atoms, and another division would give other shares.", "zero_of_the_shifts": "The blank only adds HfO₂ to HfO₂, which should shift nothing, yet its vacuum step lies 0.26 ± 0.05 V from that of the stack with no layer, for an unknown cause. So the zero of these shifts is unsure by about that much, and those from the blank were mostly more negative than the measured ones.", "threshold_shift_of_all_cells_V": {"mean": -0.834, "standard_error": 0.082, "cells": 124, "mean_from_the_stack_with_no_layer": -0.563}, "r2SCAN": {"vacuum_step_hafnia_less_silica_eV": -0.668, "slab_gap_eV": 4.214, "highest_filled_state_shares": {"Si": 0.0, "O": 0.95, "Hf": 0.04, "Ca": 0.01, "Li": 0.0}, "lowest_empty_state_shares": {"Si": 0.0, "O": 0.41, "Hf": 0.59, "Ca": 0.0, "Li": 0.0}, "threshold_shift_V": -1.198, "largest_force_left_eV_per_angstrom": 0.103, "dopants": {"Ca": {"effective_coordination_number": 4.88, "oxygen_bond_angstrom": 2.358, "share_of_its_oxygens_on_Si": 0.39, "share_of_its_oxygens_on_Hf": 0.75}, "Li": {"effective_coordination_number": 3.1, "oxygen_bond_angstrom": 1.95, "share_of_its_oxygens_on_Si": 0.71, "share_of_its_oxygens_on_Hf": 0.29}}, "Si_O_Si_bridges": 43, "oxygens_on_one_Si": 10, "O_O_bonds": 0}, "structure_from_the_learned_potentials": {"cell_angstrom": [10.5, 10.5, 28.0], "elements": "Si O O O O Si O Si O O O O O O O O Si O O O O Si Si O Si Si Si Si O O O O O O O O O Si O O O Si Si O O O Si O Si Si Si Si O O Si O O O O O O O Si Si O O Si Si O Si O O O O O O O Hf O O O O O O Hf Hf Hf Hf Hf Hf Hf O O Hf Hf Hf Hf Hf Hf Hf Hf Hf Hf O O O O O Hf O O O Hf O O Hf O O O O O O O O O O O O O Hf O O Hf O O O O O Hf O O O O O Ca Ca Ca O O O Ca O O Ca O Li O Li Ca", "tags": "000001100110010111111111100010001000000110111110011101001001010011111110221112121112121112222121111112212212211121221112221222122211222211122112111111111111111", "positions_angstrom": [[9.438, 1.567, 7.222], [3.667, 6.087, 7.382], [10.252, 8.343, 5.602], [7.912, 2.169, 7.375], [0.241, 3.894, 8.503], [10.389, 9.032, 11.713], [4.754, 4.705, 13.035], [0.986, 3.529, 7.13], [6.335, 0.138, 7.137], [9.798, 5.44, 14.516], [6.099, 1.095, 11.541], [3.45, 8.221, 8.905], [4.907, 9.695, 5.245], [0.984, 1.715, 11.127], [9.073, 8.654, 8.101], [3.334, 6.61, 11.823], [2.019, 5.644, 11.538], [7.254, 3.221, 10.349], [1.306, 5.731, 10.086], [5.752, 9.113, 10.943], [1.388, 9.096, 12.214], [6.185, 7.616, 10.584], [8.37, 3.616, 11.446], [0.947, 5.906, 12.73], [10.398, 5.104, 9.522], [6.342, 1.71, 7.492], [2.511, 9.424, 8.315], [1.383, 8.343, 5.805], [9.925, 10.266, 10.701], [2.467, 2.821, 7.252], [5.47, 8.047, 7.185], [5.261, 2.635, 6.676], [2.528, 4.136, 11.725], [9.355, 0.16, 6.442], [1.267, 4.969, 6.456], [10.402, 2.577, 6.366], [9.43, 6.233, 8.842], [3.481, 10.419, 5.657], [10.253, 1.352, 8.616], [1.815, 10.35, 9.471], [5.425, 6.748, 9.438], [2.72, 5.62, 6.135], [3.864, 3.455, 12.319], [9.549, 4.527, 10.776], [5.742, 1.714, 8.985], [6.643, 10.071, 13.458], [4.68, 6.298, 12.73], [7.583, 8.795, 5.856], [6.082, 9.27, 6.321], [5.946, 2.277, 10.461], [5.588, 10.188, 12.207], [9.128, 7.694, 9.398], [2.229, 6.995, 5.371], [9.034, 2.204, 11.909], [9.071, 9.065, 6.513], [2.196, 9.582, 5.086], [8.227, 1.866, 14.801], [1.453, 8.596, 7.411], [3.56, 4.339, 5.469], [7.744, 7.645, 10.227], [3.37, 10.364, 7.297], [10.217, 7.842, 10.585], [4.518, 7.212, 8.194], [3.714, 2.834, 6.156], [9.245, 8.819, 12.858], [6.047, 6.732, 11.948], [0.042, 1.989, 12.496], [0.683, 4.809, 13.968], [3.689, 2.366, 13.427], [0.46, 0.721, 9.923], [4.669, 3.116, 10.949], [3.457, 1.497, 5.226], [0.357, 9.754, 20.887], [3.861, 1.981, 21.095], [9.113, 2.915, 19.25], [2.848, 0.362, 18.111], [1.543, 2.859, 19.068], [7.36, 0.508, 22.476], [5.836, 2.719, 19.283], [7.356, 9.754, 20.889], [4.835, 2.617, 16.137], [4.863, 8.902, 16.59], [1.526, 5.735, 18.258], [5.608, 6.915, 22.907], [7.306, 6.603, 19.068], [3.859, 0.507, 22.474], [8.768, 5.791, 16.259], [9.054, 2.315, 16.582], [1.353, 7.592, 17.46], [2.108, 8.346, 21.372], [9.109, 3.099, 21.391], [9.107, 4.473, 22.86], [2.11, 1.658, 22.911], [5.707, 7.149, 15.879], [5.609, 8.345, 21.371], [0.994, 0.918, 18.395], [8.56, 10.486, 13.974], [4.242, 9.439, 18.492], [9.041, 9.039, 17.499], [5.868, 3.688, 17.469], [7.315, 1.236, 19.118], [7.358, 5.765, 22.486], [3.858, 5.765, 22.485], [5.547, 7.953, 19.314], [9.108, 6.914, 22.906], [5.607, 9.719, 22.838], [0.524, 1.606, 16.634], [2.106, 4.473, 22.86], [5.61, 3.097, 21.392], [10.033, 4.064, 16.763], [4.777, 5.557, 16.497], [2.675, 8.13, 18.973], [0.358, 5.764, 22.484], [1.939, 4.658, 14.928], [3.856, 4.505, 20.906], [0.359, 0.508, 22.474], [9.064, 0.558, 18.162], [8.24, 9.799, 15.761], [7.295, 6.457, 14.826], [0.357, 4.506, 20.905], [5.608, 4.473, 22.86], [7.359, 4.507, 20.905], [5.943, 0.032, 18.441], [0.359, 1.983, 21.096], [9.111, 9.718, 22.839], [2.107, 6.914, 22.905], [7.449, 4.205, 16.312], [3.859, 7.229, 21.09], [0.357, 7.228, 21.088], [9.109, 8.344, 21.372], [9.98, 7.43, 16.601], [0.502, 9.434, 17.802], [2.11, 3.097, 21.391], [9.109, 1.657, 22.913], [7.358, 7.228, 21.088], [7.36, 1.983, 21.097], [0.468, 3.295, 13.339], [7.175, 1.996, 17.281], [0.121, 4.338, 18.718], [5.611, 1.658, 22.914], [2.11, 9.72, 22.84], [2.377, 7.603, 15.873], [5.892, 5.295, 18.742], [3.854, 9.753, 20.886], [6.506, 3.612, 14.312], [3.802, 6.03, 19.061], [8.476, 6.542, 12.925], [4.564, 7.148, 14.086], [8.762, 8.244, 19.287], [4.087, 10.034, 12.703], [2.635, 2.581, 15.411], [7.744, 4.41, 12.661], [8.938, 5.617, 18.446], [5.949, 0.468, 16.092], [10.441, 0.719, 13.467], [3.1, 5.879, 15.571], [7.364, 7.358, 17.179], [2.657, 10.283, 11.53], [2.756, 8.636, 13.91]]}, "structure_after_r2SCAN": {"cell_angstrom": [10.5, 10.5, 28.0], "elements": "Si O O O O Si O Si O O O O O O O O Si O O O O Si Si O Si Si Si Si O O O O O O O O O Si O O O Si Si O O O Si O Si Si Si Si O O Si O O O O O O O Si Si O O Si Si O Si O O O O O O O Hf O O O O O O Hf Hf Hf Hf Hf Hf Hf O O Hf Hf Hf Hf Hf Hf Hf Hf Hf Hf O O O O O Hf O O O Hf O O Hf O O O O O O O O O O O O O Hf O O Hf O O O O O Hf O O O O O Ca Ca Ca O O O Ca O O Ca O Li O Li Ca", "tags": "000001100110010111111111100010001000000110111110011101001001010011111110221112121112121112222121111112212212211121221112221222122211222211122112111111111111111", "positions_angstrom": [[9.438, 1.567, 7.222], [3.667, 6.087, 7.382], [10.252, 8.343, 5.602], [7.912, 2.169, 7.375], [0.241, 3.894, 8.503], [10.414, 9.051, 11.7], [4.676, 4.456, 12.971], [0.986, 3.529, 7.13], [6.335, 0.138, 7.137], [9.845, 5.47, 14.498], [6.023, 0.976, 11.541], [3.45, 8.221, 8.905], [4.907, 9.695, 5.245], [0.979, 1.715, 11.108], [9.073, 8.654, 8.101], [3.394, 6.507, 11.764], [2.018, 5.633, 11.478], [7.122, 3.201, 10.445], [1.265, 5.766, 10.06], [5.681, 8.949, 11.126], [1.407, 9.181, 12.204], [6.178, 7.515, 10.617], [8.339, 3.577, 11.437], [1.03, 5.948, 12.731], [10.375, 5.096, 9.513], [6.342, 1.71, 7.492], [2.511, 9.424, 8.315], [1.383, 8.343, 5.805], [9.914, 10.27, 10.69], [2.467, 2.821, 7.252], [5.47, 8.047, 7.185], [5.261, 2.635, 6.676], [2.451, 4.106, 11.584], [9.355, 0.16, 6.442], [1.267, 4.969, 6.456], [10.402, 2.577, 6.366], [9.43, 6.233, 8.842], [3.481, 10.419, 5.657], [10.253, 1.352, 8.616], [1.788, 10.355, 9.414], [5.421, 6.714, 9.423], [2.72, 5.62, 6.135], [3.685, 3.297, 12.222], [9.498, 4.482, 10.724], [5.756, 1.666, 8.98], [6.701, 10.061, 13.499], [4.708, 6.069, 12.672], [7.583, 8.795, 5.856], [6.082, 9.27, 6.321], [5.875, 2.174, 10.48], [5.572, 10.102, 12.315], [9.121, 7.694, 9.403], [2.229, 6.995, 5.371], [8.995, 2.144, 11.849], [9.071, 9.065, 6.513], [2.196, 9.582, 5.086], [8.255, 1.823, 14.841], [1.453, 8.596, 7.411], [3.56, 4.339, 5.469], [7.723, 7.656, 10.222], [3.37, 10.364, 7.297], [10.209, 7.849, 10.59], [4.518, 7.212, 8.194], [3.714, 2.834, 6.156], [9.28, 8.82, 12.857], [6.08, 6.491, 11.893], [0.012, 2.006, 12.445], [0.698, 4.804, 13.922], [3.23, 2.151, 13.202], [0.474, 0.701, 9.91], [4.51, 2.906, 10.888], [3.457, 1.497, 5.226], [0.346, 9.655, 20.805], [3.851, 1.881, 21.014], [9.136, 2.812, 19.083], [2.862, 0.258, 17.976], [1.583, 2.761, 19.022], [7.349, 0.409, 22.394], [5.781, 2.558, 19.222], [7.345, 9.655, 20.807], [4.848, 2.538, 15.962], [4.888, 8.763, 16.502], [1.576, 5.638, 18.164], [5.597, 6.816, 22.825], [7.307, 6.467, 19.015], [3.849, 0.407, 22.393], [8.798, 5.69, 16.25], [9.023, 2.275, 16.684], [1.371, 7.501, 17.385], [2.098, 8.246, 21.29], [9.098, 2.999, 21.31], [9.096, 4.373, 22.779], [2.099, 1.559, 22.829], [5.702, 6.994, 15.841], [5.598, 8.246, 21.29], [1.026, 0.809, 18.347], [8.621, 10.485, 13.991], [4.236, 9.304, 18.381], [9.058, 8.944, 17.461], [5.829, 3.529, 17.428], [7.266, 1.064, 19.07], [7.347, 5.665, 22.404], [3.847, 5.666, 22.404], [5.525, 7.813, 19.226], [9.097, 6.815, 22.825], [5.596, 9.62, 22.757], [0.504, 1.536, 16.63], [2.096, 4.373, 22.778], [5.599, 2.998, 21.31], [10.086, 4.006, 16.699], [4.766, 5.42, 16.478], [2.664, 8.038, 18.911], [0.347, 5.665, 22.403], [1.96, 4.539, 14.848], [3.846, 4.406, 20.824], [0.348, 0.409, 22.393], [9.021, 0.434, 18.135], [8.279, 9.697, 15.72], [7.27, 6.218, 14.795], [0.347, 4.407, 20.823], [5.597, 4.374, 22.778], [7.348, 4.408, 20.824], [5.92, -0.129, 18.38], [0.348, 1.884, 21.014], [9.1, 9.618, 22.758], [2.096, 6.815, 22.823], [7.505, 4.068, 16.405], [3.848, 7.129, 21.008], [0.347, 7.129, 21.006], [9.098, 8.244, 21.29], [9.993, 7.327, 16.581], [0.505, 9.347, 17.762], [2.1, 2.998, 21.31], [9.099, 1.558, 22.832], [7.347, 7.128, 21.007], [7.35, 1.883, 21.015], [0.357, 3.378, 13.199], [7.1, 1.831, 17.234], [0.178, 4.259, 18.648], [5.601, 1.558, 22.832], [2.099, 9.62, 22.758], [2.401, 7.49, 15.806], [5.906, 5.144, 18.692], [3.843, 9.654, 20.805], [6.618, 3.637, 14.348], [3.826, 5.933, 18.996], [8.492, 6.527, 12.935], [4.607, 6.908, 14.032], [8.74, 8.134, 19.223], [4.127, 9.994, 12.962], [2.589, 2.454, 15.386], [7.811, 4.385, 12.682], [8.988, 5.527, 18.439], [5.954, 0.331, 15.956], [10.484, 0.767, 13.458], [3.088, 5.733, 15.589], [7.365, 7.201, 17.115], [2.593, 10.892, 12.26], [2.766, 8.331, 13.738]]}, "run_times": ["melt and quench of 2 cells with the learned potential PET-MAD, 64 runs (159 atoms): 1,928 to 5,851 s each on 4 vCPUs (AMD EPYC, Intel Xeon).", "r²SCAN relaxation, 124 runs (159 atoms): 124 to 1,254 s each on 16 vCPUs (AMD EPYC, Intel Xeon).", "HSE06 single point, 4 runs (159 atoms): 362 to 1,818 s each on 16 vCPUs (AMD EPYC, Intel Xeon)."]}